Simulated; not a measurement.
{"formula": "SrAgAu10", "space_group": "Pmmm", "property": "electric field gradients and quadrupole couplings", "method": {"name": "r²SCAN", "program": "dft", "known_error": "These runs use's own PAW data, which differ from the ground state's."}, "notes": ["The gradients are for atoms at rest. Vzz is the tensor's principal value of largest size. A coupling is the size of eQVzz/h, for the isotope's tabulated quadrupole moment Q (Stone, IAEA, INDC(NDS)-0833, 2021). A site's number counts its element's sites in the structure's order.", "Spin–orbit coupling is left out, which can move the gradients at and beside Au. In our tests it moved some heavy elements' by next to nothing, and Bi's in Bi₂Se₃ by over half."], "caution": "Some of these results are doubtful; see the notes after them.", "structure": {"cell": {"a": 4.642, "b": 5.553, "c": 9.564}, "sites": [["Sr", "1a", 0, 0, 0], ["Ag", "1g", 0, 0.5, 0.5], ["Au", "1d", 0.5, 0, 0.5], ["Au", "1f", 0.5, 0.5, 0], ["Au", "2q", 0, 0, 0.3431], ["Au", "2r", 0, 0.5, 0.1907], ["Au", "4v", 0.5, 0.2471, 0.2485]], "relaxed_in": "r²SCAN", "starting_structure": "a calculated one from the Alexandria database"}, "values": {"sites": {"Sr": {"Vzz_1e21_V_per_m2": 4.79, "asymmetry": 0.42, "isotope": "87Sr", "quadrupole_coupling_size_MHz": 35.3, "highest_NQR_line_MHz": 5.81}, "Ag": {"Vzz_1e21_V_per_m2": 4.28, "asymmetry": 0.4}, "Au1": {"Vzz_1e21_V_per_m2": 22.9, "asymmetry": 0.9, "Vzz_axis": "along b", "isotope": "197Au", "quadrupole_coupling_size_MHz": 303, "highest_NQR_line_MHz": 171}, "Au2": {"Vzz_1e21_V_per_m2": -29.4, "asymmetry": 0.42, "Vzz_axis": "along c", "isotope": "197Au", "quadrupole_coupling_size_MHz": 389, "highest_NQR_line_MHz": 200}, "Au3": {"Vzz_1e21_V_per_m2": -19.8, "asymmetry": 0.2, "Vzz_axis": "along a", "isotope": "197Au", "quadrupole_coupling_size_MHz": 262, "highest_NQR_line_MHz": 132}, "Au4": {"Vzz_1e21_V_per_m2": -22.2, "asymmetry": 0.22, "Vzz_axis": "along a", "isotope": "197Au", "quadrupole_coupling_size_MHz": 294, "highest_NQR_line_MHz": 148}, "Au5": {"Vzz_1e21_V_per_m2": 24.5, "asymmetry": 0.99, "isotope": "197Au", "quadrupole_coupling_size_MHz": 324, "highest_NQR_line_MHz": 186}}}, "ground_state": {"method": "r²SCAN", "program": "dft", "energy_above_hull_meV_per_atom": 41, "magnetic_order": "none"}, "notes_on_the_results": {"notes": ["By Löwdin's projections in the DFT code, Au1's d orbitals hold 9.76 electrons, and dxy + dx²−y² − (dxz + dyz)/2 − dz² is −0.07, with z along the axis of Vzz; Au2's d orbitals hold 9.74 electrons, and dxy + dx²−y² − (dxz + dyz)/2 − dz² is +0.04, with z along the axis of Vzz; Au5's d orbitals hold 9.74 electrons, and dxy + dx²−y² − (dxz + dyz)/2 − dz² is −0.04, with z along the axis of Vzz. These counts move charge from anions to cations, so they compare only between sites with like neighbours, and to about 0.03 electron. A positive imbalance makes Vzz more positive, but uneven p orbitals, which aren't counted, often outweigh it.", "The gradient at Au1, Au2, Au3, Au4 and Au5 is less sure than the known error says. Those of linear gold(I) were 11 to 38% too small, and those of square-planar gold(III) up to 1.9 mm/s off, most of all where the measured one is near zero.", "At Sr and Ag, a coarser mesh of k-points may change the gradient by up to a quarter, or by 0.04 × 10²¹ V/m² where it is small.", "Where the asymmetry is near 1, Vzz's sign and axis say little."]}, "run_times": {"this_property": ["r²SCAN single point with electric field gradients (12 atoms, 792 k-points): 86 s on 4 vCPUs (Intel Xeon).", "r²SCAN single point with electric field gradients on a coarser k-mesh as a check (12 atoms, 378 k-points): 63 s on 4 vCPUs (Intel Xeon).", "r²SCAN single point (12 atoms, 378 k-points): 19 s on 16 vCPUs (AMD EPYC).", "Together these used 15 vCPU-minutes."]}}